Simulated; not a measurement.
{"formula": "Ba4ErRu3O12", "space_group": "Cm", "property": "magnetic ground state among collinear orders", "method": {"name": "r²SCAN", "program": "our DFT code", "known_error": "On insulators without a U in our tests, it told rightly whether a magnet has a net moment or is an antiferromagnet in 124 of 135, missed measured ordered moments by 0.4 μB on average, and gave an order to 9 of 22 that really have none. Its competing phases and elements may have used one too. Put on one zero, their energies agreed within 0.13 meV per atom in nine of ten, but about one magnetic run in fifty ended in another state."}, "notes": ["The moments are spins alone, and a site's is that within a sphere whose radius is about 0.4 of its atom's shortest bond. That holds only a third to three quarters of a 4d or 5d ion's spin.", "A label such as Ru2 counts that element's sites, in the structure's order.", "The crystal's structure is within 0.1 Å of space group C2/m.", "Er is calculated as trivalent, with its 4f electrons held in the core, so their moment and levels are left out. Its PAW file is pslibrary's, regenerated with an added f projector that was set by agreement with VASP."], "caution": "Some of these results are doubtful; see the notes after them.", "structure": {"cell": {"a": 10.201, "b": 5.865, "c": 10.196, "beta": 108.93}, "sites": [["Ba", "2a", 0, 0, 0], ["Ba", "2a", 0.1566, 0, 0.4639], ["Ba", "2a", 0.414, 0, 0.2439], ["Ba", "2a", 0.5737, 0, 0.7112], ["Er", "2a", 0.2865, 0, 0.8553], ["Ru", "2a", 0.6971, 0, 0.0945], ["Ru", "2a", 0.7857, 0, 0.3538], ["Ru", "2a", 0.876, 0, 0.6158], ["O", "2a", 0.0717, 0, 0.7168], ["O", "2a", 0.5009, 0, 0.9944], ["O", "2a", 0.6767, 0, 0.4904], ["O", "2a", 0.8966, 0, 0.2194], ["O", "4b", 0.1664, 0.2639, 0.2295], ["O", "4b", 0.2341, 0.2632, 0.9808], ["O", "4b", 0.339, 0.263, 0.7287], ["O", "4b", 0.4078, 0.2695, 0.4801]], "relaxed_in": "r²SCAN", "starting_structure": "a calculated one from the Materials Project"}, "values": {"magnetic_order_without_4f_moments": "antiferromagnetic", "kind_of_order_is_decided_in_this_method": false, "net_moment_without_4f_moments_μB_per_formula_unit": 0.0, "site_moments_without_4f_moments_μB": {"Ru2": [0.64, -0.64], "Ru1": [1.25, -1.25], "Ru3": [1.29, -1.29], "O5": [0.1, -0.1], "O4": [0.08, -0.08], "O3": [0.08, -0.08], "O7": [0.13, -0.13], "O6": [0.11, -0.11], "O1": [0.12, -0.12], "O2": [0.12, -0.12]}, "list_of_orders": [{"order": "the ground state's order (spins opposed in half of the Ru–Ru pairs at 2.54 Å and 1/3 at 5.76 Å)", "energy_meV_per_magnetic_atom": -58}, {"order": "spins opposed in half of the Ru–Ru pairs at 2.54 Å and all at 5.76 Å", "energy_meV_per_magnetic_atom": -44}, {"order": "spins opposed in all of the Ru–Ru pairs at 2.54 Å and 2/3 at 5.76 Å", "energy_meV_per_magnetic_atom": -20}, {"order": "spins opposed in 2/3 of the Ru–Ru pairs at 5.76 Å (1.2 μB on only 2/3 of the Ru)", "energy_meV_per_magnetic_atom": -18.7}, {"order": "parallel spins (1.2 μB on only 2/3 of the Ru)", "energy_meV_per_magnetic_atom": 0}]}, "ground_state": {"method": "r²SCAN", "program": "our DFT code", "energy_above_hull_meV_per_atom": 5}, "notes_on_the_results": {"notes": ["By their coarse meshes of k-points, the list's energies can be several meV off.", "The crystal's relaxation began in space group R-3m with 20 atoms in the primitive cell, and didn't keep that symmetry.", "The magnetic order is undecided, since the states that were compared may fill their orbitals differently. The values are for the one that ends lowest. Spins are parallel out to 2.50 Å, and opposed in all of the Ru2–Ru3 pairs at 2.53 Å. The spins form (011) layers 1.3 Å apart, two up and two down.", "This is the lowest state found from 16 collinear starts. The list's distances and energies, per Ru, are from rougher runs with fewer k-points, on the structure relaxed from parallel spins. With the two compared states relaxed and with the full k-points, this state lies 83 meV per Ru below parallel spins. The list leaves out further states, from −16.3 up. In the list, the states at −44, −20, −18.7 and 0 are metals.", "The starting structure's symmetry leaves electrons in a partly filled degenerate level, which this order's lower symmetry splits. Parallel spins weren't found with it split alike, so the difference between the two isn't a coupling of spins alone.", "Without a U, the gap in r²SCAN of a compound with moments on an open d shell can be several times too narrow.", "The ground state leaves out spin–orbit coupling, which is strong on Ru, and can change or remove the moments, and with them the order and any gap."]}}